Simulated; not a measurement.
{"material": "V₂Ga₅ on GaSb(001)", "family": "metallic compounds on III–V and II–VI semiconductors", "design": {"semiconductor": "GaSb", "face": "(001)", "contact": "V2Ga5"}, "name": "V₂Ga₅ on GaSb(001)", "semiconductor": "GaSb", "semiconductor_face": "(001)", "contact": "V2Ga5", "contact_structure": "relaxed from COD 9008112", "contact_space_group": "P4/mbm", "spin": "none, so any magnetic order is left out", "terminating_element": null, "segregated_element": null, "method": "Periodic cells of alternating semiconductor and contact, each with two interfaces and its own orientation of the contact, which takes the strain. The learned potential PET-MAD chose each cell's endings and arrangement. Our DFT code then relaxed all but the semiconductor's middle in r²SCAN (PAW, 480 eV). A barrier joins r²SCAN's Fermi level to the bulk's HSE06 band edges through the electrostatic potential in that middle, with spin–orbit coupling in the valence edge. It and the interface energy are means of the cell's two interfaces. The interface energy is against the bulk semiconductor and the strained contact, whose strain energy is the learned potential's, at the chemical potentials given, which are in the middle of any range that is left free, and against the pure element for any added atoms. That with no reservoir has each cell at the potentials that favour it least, of those that the two crystals allow. A relaxation has settled once its forces are under 0.12 eV/Å and the next step promises under 0.03 eV, or once they are under 0.35 eV/Å and two steps have gained under 0.03 eV.", "check_against_measurements": {"summary": "This method failed its comparison with measurements on such contacts. Against 47 published barriers of cleanly laid contacts on III–V crystals, nearly all pure metals and two on an antimony-covered face, it was 0.30 eV off (root mean square), and 0.19 eV too low on average. The difference between two contacts on one crystal was 0.22 eV off, which is worse than the 0.17 eV of predicting none, though the difference between two semiconductors under one metal did beat that. These compounds, the ordered alloys and interface energies are unchecked. So these values are this method's, and aren't known to be a real contact's.", "properties": {}}, "notes": ["with one cell, the barrier is that of the arrangement found, and another search could give a different one", "every interface is clean and at 0 K; the search lets the outer 3 to 4 Å of each crystal mix, which for a reactive metal can take up most or all of the contact, as that may be only 11 Å thick", "the search is short and can miss the lowest arrangement, and the barriers have no image lowering or band bending", "the k-mesh is shifted to leave out the zone's centre, so states at a band's very edge aren't sampled; a negative barrier means that the Fermi level lies in the band, and its size is rough", "VASP supplied the band edges' small steps from the k-mesh to the true extrema, and the spin–orbit shift"], "electron_barrier_eV": 0.48, "hole_barrier_eV": 0.06, "hse06_band_gap_eV": 0.54, "interface_energy_J_per_m2": 1.13, "interface_energy_with_no_reservoir_J_per_m2": 1.25, "values_are": "means over the cells", "cells_without_a_result": 0, "barrier_standard_error_eV": 0.14, "barrier_standard_error_is": "from the 0.14 eV by which such a contact's cells usually scatter", "chemical_potentials_against_the_elements_eV": {"Ga": -0.19, "Sb": -0.28, "V": -0.47}, "cells": [{"contact_face": "(100)", "contact_strains_percent": [-2.0, -2.6], "area_angstrom2": 112.8, "formula": "Ga143Sb55V39", "electron_barrier_eV": 0.48, "hole_barrier_eV": 0.06, "interface_energy_J_per_m2": 1.13, "rough_electron_barriers_at_the_semiconductors_upper_and_lower_faces_from_the_field_in_its_middle_eV": [0.43, 0.53], "k_mesh": [4, 2, 1], "largest_force_eV_per_angstrom": 0.093, "relaxation_settled": true, "thickest_mixed_layer_angstrom": 0.0, "contact_atoms": 134, "contact_atoms_over_3.6_angstrom_from_the_semiconductors": 102, "structure_from_the_learned_potential": {"lattice_angstrom": [[8.672, 0.0, 0.0], [0.0, 13.008, 0.0], [-1.567, -0.934, 44.846]], "species": ["Ga", "Ga", "Ga", "Ga", "Ga", "Ga", "Ga", "Ga", "Ga", "Ga", "V", "V", "V", "V", "V", "Ga", "Ga", "Ga", "Ga", "Ga", "Ga", "Ga", "Ga", "Ga", "Ga", "V", "V", "V", "V", "Sb", "Sb", "Sb", "Sb", "Ga", "Ga", "Ga", "Sb", "Sb", "Ga", "Ga", "Ga", "Sb", "Sb", "Sb", "Sb", "Sb", "Sb", "Ga", "Ga", "Ga", "Ga", "Ga", "Ga", "Sb", "Sb", "Sb", "Sb", "Sb", "Sb", "Ga", "Ga", "Ga", "Ga", "Ga", "Ga", "Sb", "Sb", "Sb", "Sb", "Sb", "Sb", "Ga", "Ga", "Ga", "Ga", "Ga", "Ga", "Sb", "Sb", "Sb", "Sb", "Sb", "Sb", "Ga", "Ga", "Ga", "Ga", "Ga", "Ga", "Sb", "Sb", "Sb", "Sb", "Sb", "Sb", "Ga", "Ga", "Ga", "Ga", "Ga", "Ga", "Sb", "Sb", "Sb", "Sb", "Sb", "Sb", "Ga", "Ga", "Ga", "Ga", "Ga", "Ga", "Sb", "Sb", "Sb", "Sb", "Sb", "Sb", "Ga", "Ga", "Ga", "Ga", "Ga", "Ga", "Sb", "Sb", "Sb", "Sb", "Sb", "Sb", "Ga", "Ga", "Ga", "Ga", "Ga", "Ga", "Ga", "Ga", "Sb", "Ga", "Ga", "V", "V", "V", "V", "V", "Ga", "Ga", "Ga", "Ga", "Ga", "Ga", "Ga", "Ga", "Ga", "Ga", "V", "V", "V", "V", "V", "Ga", "Ga", "Ga", "Ga", "Ga", "Ga", "Ga", "Ga", "Ga", "Ga", "Ga", "Ga", "Ga", "Ga", "Ga", "V", "V", "V", "V", "V", "Ga", "Ga", "Ga", "Ga", "Ga", "Ga", "Ga", "Ga", "Ga", "Ga", "V", "V", "V", "V", "V", "Ga", "Ga", "Ga", "Ga", "Ga", "Ga", "Ga", "Ga", "Ga", "Ga", "Ga", "Ga", "Ga", "Ga", "Ga", "V", "V", "V", "V", "V", "Ga", "Ga", "Ga", "Ga", "Ga", "Ga", "Ga", "Ga", "Ga", "Ga", "V", "V", "V", "V", "V", "Ga", "Ga", "Ga", "Ga", "Ga"], "cartesian_positions_angstrom": [[6.51, 6.036, -17.396], [6.509, 11.227, -17.393], [6.555, 3.436, -17.362], [6.554, 0.82, -17.358], [6.526, 8.632, -17.368], [0.411, 6.013, -16.882], [0.432, 8.622, -16.882], [0.411, 11.229, -16.87], [0.459, 0.818, -16.824], [0.463, 3.417, -16.828], [4.974, 4.754, -15.794], [4.973, 12.505, -15.786], [4.97, 7.326, -15.754], [4.946, 2.126, -15.757], [4.967, 9.934, -15.747], [2.729, 0.834, -15.394], [2.719, 6.024, -15.384], [2.736, 3.415, -15.378], [2.714, 11.222, -15.366], [2.866, 8.623, -15.041], [7.017, 0.785, -14.758], [7.018, 3.459, -14.767], [7.091, 11.236, -14.755], [7.094, 6.012, -14.746], [7.056, 8.62, -14.716], [0.656, 7.341, -14.663], [0.651, 9.884, -14.643], [0.665, 4.622, -14.543], [0.669, 12.631, -14.528], [4.638, 6.248, -13.202], [4.631, 11.033, -13.2], [0.146, 2.128, -13.127], [4.44, 2.104, -13.081], [2.663, 13.012, -12.7], [2.694, 4.248, -12.688], [1.498, 8.53, -12.529], [0.275, 11.147, -12.342], [0.41, 6.038, -12.278], [6.62, 2.131, -11.474], [6.587, 6.377, -11.358], [6.51, 10.882, -11.295], [2.158, 9.422, -10.116], [2.17, 3.565, -10.004], [2.18, 0.59, -9.978], [6.498, 8.621, -9.935], [6.47, 4.228, -9.852], [6.477, 0.052, -9.831], [0.116, 8.7, -8.552], [4.226, 8.666, -8.55], [0.054, 4.263, -8.454], [4.234, 4.234, -8.428], [0.045, 0.03, -8.41], [4.259, 0.042, -8.385], [4.348, 2.156, -6.814], [4.283, 6.484, -6.976], [4.319, 10.822, -6.925], [-0.009, 2.166, -6.841], [0.054, 6.503, -6.985], [0.012, 10.83, -6.916], [6.504, 10.84, -5.366], [6.504, 2.168, -5.366], [6.504, 6.504, -5.366], [2.168, 10.84, -5.366], [2.168, 2.168, -5.366], [2.168, 6.504, -5.366], [6.504, 13.008, -3.833], [6.504, 4.336, -3.833], [6.504, 8.672, -3.833], [2.168, 13.008, -3.833], [2.168, 4.336, -3.833], [2.168, 8.672, -3.833], [0.0, 8.672, -2.3], [0.0, 0.0, -2.3], [0.0, 4.336, -2.3], [4.336, 8.672, -2.3], [4.336, 0.0, -2.3], [4.336, 4.336, -2.3], [0.0, 10.84, -0.766], [0.0, 2.168, -0.766], [0.0, 6.504, -0.766], [4.336, 10.84, -0.766], [4.336, 2.168, -0.766], [4.336, 6.504, -0.766], [2.168, 6.504, 0.766], [2.168, 10.84, 0.766], [2.168, 2.168, 0.766], [6.504, 6.504, 0.766], [6.504, 10.84, 0.766], [6.504, 2.168, 0.766], [2.168, 8.672, 2.3], [2.168, 13.008, 2.3], [2.168, 4.336, 2.3], [6.504, 8.672, 2.3], [6.504, 13.008, 2.3], [6.504, 4.336, 2.3], [4.336, 4.336, 3.833], [4.336, 8.672, 3.833], [4.336, 0.0, 3.833], [0.0, 4.336, 3.833], [0.0, 8.672, 3.833], [0.0, 0.0, 3.833], [4.336, 6.504, 5.366], [4.336, 10.84, 5.366], [4.336, 2.168, 5.366], [0.0, 6.504, 5.366], [0.0, 10.84, 5.366], [0.0, 2.168, 5.366], [6.51, 2.145, 6.928], [6.502, 6.505, 6.902], [6.491, 10.847, 6.923], [2.17, 2.161, 6.902], [2.17, 6.507, 6.9], [2.172, 10.851, 6.887], [2.127, 8.69, 8.41], [2.222, 4.335, 8.424], [2.182, 12.999, 8.435], [6.572, 4.343, 8.442], [6.408, 8.661, 8.448], [6.495, 12.995, 8.499], [8.607, 8.781, 9.897], [4.406, 4.254, 9.952], [0.041, 0.021, 10.004], [0.081, 4.373, 9.992], [4.229, 8.646, 10.035], [4.301, 12.933, 10.053], [0.044, 6.673, 11.457], [4.202, 6.364, 11.522], [0.107, 2.219, 11.526], [4.278, 2.131, 11.55], [0.032, 10.852, 11.549], [4.263, 10.76, 11.634], [6.468, 6.755, 12.821], [6.543, 2.003, 12.924], [6.524, 10.902, 13.09], [2.18, 2.482, 13.303], [2.101, 10.334, 13.299], [2.623, 5.184, 13.493], [1.545, 7.631, 13.509], [1.88, 12.905, 13.631], [6.611, 4.468, 14.226], [6.525, 8.678, 14.367], [6.596, 0.022, 14.437], [2.136, 9.003, 15.569], [2.168, 3.78, 15.595], [2.15, 1.239, 15.67], [2.143, 11.555, 15.676], [2.151, 6.415, 15.67], [4.395, 7.692, 15.731], [4.391, 5.092, 15.738], [4.413, 10.285, 15.758], [4.338, 12.892, 15.771], [4.416, 2.477, 15.824], [8.628, 7.701, 16.093], [8.616, 10.296, 16.085], [0.01, 5.099, 16.132], [8.634, 2.494, 16.126], [0.008, 12.902, 16.172], [6.486, 11.626, 16.808], [6.495, 6.408, 16.813], [6.497, 1.188, 16.846], [6.512, 3.798, 16.862], [6.5, 9.002, 16.869], [2.332, 12.897, 17.914], [2.32, 2.506, 17.9], [2.331, 5.096, 17.898], [2.325, 7.703, 17.89], [2.313, 10.281, 17.893], [4.913, 12.906, 18.408], [4.926, 2.496, 18.435], [4.916, 5.104, 18.392], [4.904, 7.704, 18.393], [4.911, 10.313, 18.41], [7.528, 12.9, 18.936], [7.554, 2.489, 18.927], [7.54, 5.101, 18.921], [7.524, 7.697, 18.928], [7.546, 10.305, 18.913], [3.384, 1.196, 20.074], [3.382, 3.802, 20.058], [3.387, 6.399, 20.062], [3.375, 9.001, 20.059], [3.385, 11.604, 20.071], [1.146, 12.904, 20.361], [1.145, 2.497, 20.345], [1.142, 5.099, 20.341], [1.142, 7.699, 20.343], [1.14, 10.302, 20.335], [5.491, 12.903, 21.017], [5.493, 2.498, 21.02], [5.492, 5.098, 21.004], [5.489, 7.7, 21.0], [5.492, 10.3, 21.003], [7.724, 1.197, 21.327], [7.726, 3.799, 21.317], [7.725, 6.401, 21.307], [7.722, 9.002, 21.314], [7.727, 11.604, 21.31], [3.181, 12.901, 22.411], [3.182, 2.496, 22.407], [3.177, 5.097, 22.399], [3.173, 7.698, 22.402], [3.177, 10.298, 22.401], [0.606, 12.901, 22.949], [0.608, 2.493, 22.945], [0.606, 5.096, 22.936], [0.599, 7.698, 22.943], [0.606, 10.3, 22.937], [6.709, 12.901, 23.488], [6.71, 2.491, 23.488], [6.704, 5.096, 23.466], [6.699, 7.697, 23.467], [6.704, 10.299, 23.468], [2.172, 1.195, 24.572], [2.165, 3.795, 24.559], [2.156, 6.399, 24.564], [2.156, 8.999, 24.565], [2.164, 11.601, 24.565], [4.408, 12.901, 24.882], [4.409, 2.491, 24.879], [4.395, 5.096, 24.852], [4.383, 7.697, 24.878], [4.395, 10.297, 24.856], [0.07, 12.895, 25.547], [0.07, 2.499, 25.545], [0.062, 5.096, 25.528], [0.066, 7.697, 25.543], [0.062, 10.299, 25.534], [6.531, 1.191, 25.881], [6.499, 3.807, 25.801], [6.488, 6.4, 25.798], [6.488, 8.993, 25.803], [6.498, 11.586, 25.806], [2.39, 12.891, 26.933], [2.39, 2.497, 26.931], [2.351, 5.101, 26.94], [2.359, 7.693, 26.962], [2.347, 10.285, 26.948]]}, "structure_relaxed_in_r2scan": {"lattice_angstrom": [[8.672, 0.0, 0.0], [0.0, 13.008, 0.0], [-1.636, -0.927, 44.858]], "species": ["Ga", "Ga", "Ga", "Ga", "Ga", "Ga", "Ga", "Ga", "Ga", "Ga", "V", "V", "V", "V", "V", "Ga", "Ga", "Ga", "Ga", "Ga", "Ga", "Ga", "Ga", "Ga", "Ga", "V", "V", "V", "V", "Sb", "Sb", "Sb", "Sb", "Ga", "Ga", "Ga", "Sb", "Sb", "Ga", "Ga", "Ga", "Sb", "Sb", "Sb", "Sb", "Sb", "Sb", "Ga", "Ga", "Ga", "Ga", "Ga", "Ga", "Sb", "Sb", "Sb", "Sb", "Sb", "Sb", "Ga", "Ga", "Ga", "Ga", "Ga", "Ga", "Sb", "Sb", "Sb", "Sb", "Sb", "Sb", "Ga", "Ga", "Ga", "Ga", "Ga", "Ga", "Sb", "Sb", "Sb", "Sb", "Sb", "Sb", "Ga", "Ga", "Ga", "Ga", "Ga", "Ga", "Sb", "Sb", "Sb", "Sb", "Sb", "Sb", "Ga", "Ga", "Ga", "Ga", "Ga", "Ga", "Sb", "Sb", "Sb", "Sb", "Sb", "Sb", "Ga", "Ga", "Ga", "Ga", "Ga", "Ga", "Sb", "Sb", "Sb", "Sb", "Sb", "Sb", "Ga", "Ga", "Ga", "Ga", "Ga", "Ga", "Sb", "Sb", "Sb", "Sb", "Sb", "Sb", "Ga", "Ga", "Ga", "Ga", "Ga", "Ga", "Ga", "Ga", "Sb", "Ga", "Ga", "V", "V", "V", "V", "V", "Ga", "Ga", "Ga", "Ga", "Ga", "Ga", "Ga", "Ga", "Ga", "Ga", "V", "V", "V", "V", "V", "Ga", "Ga", "Ga", "Ga", "Ga", "Ga", "Ga", "Ga", "Ga", "Ga", "Ga", "Ga", "Ga", "Ga", "Ga", "V", "V", "V", "V", "V", "Ga", "Ga", "Ga", "Ga", "Ga", "Ga", "Ga", "Ga", "Ga", "Ga", "V", "V", "V", "V", "V", "Ga", "Ga", "Ga", "Ga", "Ga", "Ga", "Ga", "Ga", "Ga", "Ga", "Ga", "Ga", "Ga", "Ga", "Ga", "V", "V", "V", "V", "V", "Ga", "Ga", "Ga", "Ga", "Ga", "Ga", "Ga", "Ga", "Ga", "Ga", "V", "V", "V", "V", "V", "Ga", "Ga", "Ga", "Ga", "Ga"], "cartesian_positions_angstrom": [[6.554, 6.029, -17.397], [6.55, 11.224, -17.398], [6.576, 3.429, -17.386], [6.578, 0.823, -17.382], [6.574, 8.624, -17.384], [0.469, 6.007, -16.897], [0.485, 8.618, -16.865], [0.447, 11.236, -16.871], [0.465, 0.812, -16.795], [0.456, 3.426, -16.79], [4.987, 4.752, -15.81], [4.992, 12.507, -15.798], [4.974, 7.335, -15.802], [4.946, 2.123, -15.785], [4.976, 9.914, -15.792], [2.746, 0.818, -15.405], [2.728, 6.027, -15.459], [2.744, 3.425, -15.376], [2.73, 11.214, -15.436], [2.895, 8.615, -15.037], [7.063, 0.781, -14.791], [7.053, 3.466, -14.79], [7.112, 11.223, -14.763], [7.111, 6.022, -14.753], [7.054, 8.617, -14.695], [0.664, 7.32, -14.641], [0.67, 9.897, -14.628], [0.686, 4.661, -14.546], [0.7, 12.599, -14.527], [4.659, 6.128, -13.274], [4.643, 11.139, -13.277], [0.078, 2.139, -13.092], [4.466, 2.102, -13.091], [2.578, 13.138, -12.682], [2.605, 4.114, -12.677], [1.455, 8.565, -12.515], [0.246, 11.194, -12.338], [0.484, 6.031, -12.232], [6.604, 2.133, -11.441], [6.605, 6.366, -11.431], [6.471, 10.889, -11.324], [2.154, 9.444, -10.111], [2.171, 3.566, -9.965], [2.178, 0.602, -9.945], [6.477, 8.613, -9.98], [6.47, 4.25, -9.857], [6.457, 0.041, -9.827], [0.093, 8.707, -8.565], [4.222, 8.653, -8.552], [0.039, 4.27, -8.439], [4.259, 4.241, -8.411], [0.024, 0.03, -8.407], [4.266, 0.035, -8.363], [4.343, 2.156, -6.814], [4.292, 6.487, -6.959], [4.316, 10.806, -6.927], [-0.01, 2.163, -6.843], [0.042, 6.519, -6.977], [0.008, 10.827, -6.919], [6.504, 10.84, -5.366], [6.504, 2.168, -5.366], [6.504, 6.504, -5.366], [2.168, 10.84, -5.366], [2.168, 2.168, -5.366], [2.168, 6.504, -5.366], [6.504, 13.008, -3.833], [6.504, 4.336, -3.833], [6.504, 8.672, -3.833], [2.168, 13.008, -3.833], [2.168, 4.336, -3.833], [2.168, 8.672, -3.833], [0.0, 8.672, -2.3], [0.0, 0.0, -2.3], [0.0, 4.336, -2.3], [4.336, 8.672, -2.3], [4.336, 0.0, -2.3], [4.336, 4.336, -2.3], [0.0, 10.84, -0.766], [0.0, 2.168, -0.766], [0.0, 6.504, -0.766], [4.336, 10.84, -0.766], [4.336, 2.168, -0.766], [4.336, 6.504, -0.766], [2.168, 6.504, 0.766], [2.168, 10.84, 0.766], [2.168, 2.168, 0.766], [6.504, 6.504, 0.766], [6.504, 10.84, 0.766], [6.504, 2.168, 0.766], [2.168, 8.672, 2.3], [2.168, 13.008, 2.3], [2.168, 4.336, 2.3], [6.504, 8.672, 2.3], [6.504, 13.008, 2.3], [6.504, 4.336, 2.3], [4.336, 4.336, 3.833], [4.336, 8.672, 3.833], [4.336, 0.0, 3.833], [0.0, 4.336, 3.833], [0.0, 8.672, 3.833], [0.0, 0.0, 3.833], [4.336, 6.504, 5.366], [4.336, 10.84, 5.366], [4.336, 2.168, 5.366], [0.0, 6.504, 5.366], [0.0, 10.84, 5.366], [0.0, 2.168, 5.366], [6.514, 2.147, 6.924], [6.502, 6.508, 6.894], [6.492, 10.85, 6.92], [2.168, 2.156, 6.903], [2.173, 6.504, 6.896], [2.172, 10.859, 6.884], [2.136, 8.696, 8.4], [2.228, 4.33, 8.422], [2.19, 12.998, 8.452], [6.592, 4.349, 8.43], [6.409, 8.661, 8.44], [6.499, 12.995, 8.503], [8.616, 8.782, 9.871], [4.426, 4.229, 9.92], [0.039, 0.047, 10.009], [0.094, 4.389, 9.991], [4.231, 8.664, 10.023], [4.317, 12.924, 10.064], [0.053, 6.689, 11.464], [4.195, 6.35, 11.478], [0.123, 2.243, 11.536], [4.331, 2.128, 11.552], [0.027, 10.854, 11.537], [4.272, 10.751, 11.668], [6.437, 6.796, 12.794], [6.585, 2.022, 13.003], [6.553, 10.904, 13.151], [2.233, 2.488, 13.265], [2.084, 10.324, 13.281], [2.682, 5.197, 13.463], [1.575, 7.625, 13.489], [1.883, 12.901, 13.596], [6.634, 4.525, 14.2], [6.553, 8.639, 14.406], [6.653, 0.023, 14.478], [2.161, 9.002, 15.578], [2.19, 3.787, 15.585], [2.187, 1.234, 15.644], [2.173, 11.563, 15.658], [2.173, 6.405, 15.644], [4.402, 7.691, 15.773], [4.44, 5.087, 15.715], [4.424, 10.286, 15.764], [4.368, 12.891, 15.813], [4.45, 2.477, 15.804], [8.662, 7.696, 16.158], [8.65, 10.302, 16.133], [0.006, 5.088, 16.085], [8.678, 2.501, 16.188], [0.044, 12.909, 16.235], [6.51, 11.625, 16.814], [6.52, 6.418, 16.82], [6.524, 1.195, 16.868], [6.54, 3.78, 16.888], [6.524, 9.012, 16.887], [2.339, 12.898, 17.902], [2.313, 2.505, 17.888], [2.33, 5.089, 17.877], [2.322, 7.702, 17.874], [2.31, 10.283, 17.884], [4.926, 12.9, 18.42], [4.929, 2.495, 18.448], [4.913, 5.097, 18.377], [4.915, 7.698, 18.404], [4.909, 10.307, 18.42], [7.526, 12.899, 18.929], [7.551, 2.494, 18.942], [7.518, 5.103, 18.92], [7.517, 7.696, 18.931], [7.525, 10.31, 18.933], [3.355, 1.189, 20.041], [3.352, 3.8, 20.025], [3.348, 6.396, 20.01], [3.345, 8.993, 20.027], [3.352, 11.604, 20.034], [1.156, 12.903, 20.398], [1.148, 2.496, 20.36], [1.146, 5.096, 20.373], [1.152, 7.696, 20.377], [1.146, 10.3, 20.358], [5.468, 12.902, 21.058], [5.469, 2.495, 21.061], [5.468, 5.096, 21.029], [5.466, 7.699, 21.04], [5.467, 10.298, 21.046], [7.731, 1.19, 21.295], [7.727, 3.799, 21.3], [7.731, 6.396, 21.283], [7.733, 8.997, 21.291], [7.734, 11.602, 21.286], [3.199, 12.899, 22.427], [3.208, 2.498, 22.423], [3.198, 5.099, 22.409], [3.208, 7.699, 22.417], [3.207, 10.299, 22.414], [0.578, 12.901, 22.967], [0.588, 2.493, 22.948], [0.593, 5.097, 22.945], [0.589, 7.7, 22.94], [0.598, 10.301, 22.937], [6.648, 12.904, 23.473], [6.649, 2.491, 23.466], [6.656, 5.099, 23.456], [6.642, 7.7, 23.451], [6.65, 10.3, 23.454], [2.131, 1.197, 24.597], [2.123, 3.792, 24.598], [2.118, 6.401, 24.595], [2.116, 9.001, 24.607], [2.117, 11.603, 24.606], [4.391, 12.904, 24.841], [4.393, 2.494, 24.83], [4.376, 5.099, 24.825], [4.378, 7.7, 24.83], [4.381, 10.302, 24.817], [0.031, 12.899, 25.56], [0.027, 2.499, 25.542], [0.028, 5.095, 25.526], [0.02, 7.699, 25.503], [0.023, 10.303, 25.514], [6.522, 1.197, 25.901], [6.481, 3.808, 25.82], [6.484, 6.403, 25.832], [6.488, 8.997, 25.842], [6.486, 11.589, 25.831], [2.354, 12.898, 26.935], [2.36, 2.502, 26.93], [2.312, 5.101, 26.942], [2.359, 7.697, 26.94], [2.33, 10.296, 26.944]]}}], "notes_on_the_results": {"notes": ["the search could add or remove atoms at the chemical potentials given, as if from a reservoir, and the interface energy includes what that gained; had the two crystals been their only source, with pure elements left over, the same cells would give 1.25 J/m², or less if those elements reacted in turn", "the calculated gap is 0.2 to 0.4 eV narrower than the measured one"]}, "run_times": ["structure search with the learned potential PET-MAD (237 atoms): 1,608 s on 16 vCPUs (AMD EPYC).", "r²SCAN relaxation in our DFT code (237 atoms): 515 s on 60 vCPUs (Intel Xeon).", "r²SCAN single point in our DFT code (237 atoms): 1,663 s on 60 vCPUs (Intel Xeon)."]}